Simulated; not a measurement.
{"formula": "Tb2RuB6", "space_group": "Pbam", "property": "pair of antisites", "of": {"defect": "B and Ru on each other's sites", "charge": 0}, "method": {"name": "r²SCAN supercell, relaxed in a fixed cell", "program": "our DFT code", "known_error": "It wasn't checked against measurement; in our tests larger cells changed it by up to 0.52 eV, and may change it by more where the two atoms aren't neighbours or leave their sites."}, "notes": ["Two nearby atoms of unlike elements, from among B, Ru and Tb, were exchanged in a supercell of 108 atoms that repeats every 9.9 Å, and all atoms were relaxed in the fixed cell.", "An element's sites are numbered in the order in which the structure lists them.", "The remaining notes are on the crystal's structure and ground state.", "Tb is calculated as trivalent, with its 4f electrons held in the core, so their moment and levels are left out. Its PAW file is pslibrary's, regenerated with an added f projector that was set by agreement with VASP."], "structure": {"cell": {"a": 9.169, "b": 11.527, "c": 3.676}, "sites": [["Tb", "4g", 0.056, 0.1272, 0], ["Tb", "4g", 0.1766, 0.4138, 0], ["Ru", "4g", 0.1379, 0.6786, 0], ["B", "4h", 0.0152, 0.2871, 0.5], ["B", "4h", 0.054, 0.5677, 0.5], ["B", "4h", 0.1129, 0.9687, 0.5], ["B", "4h", 0.1327, 0.814, 0.5], ["B", "4h", 0.2099, 0.2328, 0.5], ["B", "4h", 0.2468, 0.5802, 0.5]], "relaxed_in": "r²SCAN", "starting_structure": "a calculated one from the Materials Project"}, "values": {"energy_to_exchange_two_nearby_atoms_eV": 4.15}, "ground_state": {"method": "r²SCAN", "program": "our DFT code", "energy_above_hull_meV_per_atom": 0, "magnetic_order_without_4f_moments": "none"}, "notes_on_the_results": {"notes": ["The cheapest pair that stays exchanged is B2–Ru (2.37 Å), whose exchange takes 4.15 eV.", "The mean distance to the atoms that were nearest to each site goes from 1.80 to 2.13 Å with Ru on B2's site (3 B, which end at 1.97 to 2.45 Å) and from 2.38 to 2.51 Å with B on Ru's site (9 B and 1 Ru, which end at 1.77 to 3.37 Å). Those atoms are each site's nearest before the swap, and needn't be so afterwards. The distances that shorten by 0.4 Å or more, to under 3.6 Å, are 2 Ru–Tb from 4.09 to 3.34 Å, 3 B–B from 2.36 to 1.81 Å, 2 B–Ru from 2.91 to 2.49 Å, 1 B–Ru from 3.68 to 2.95 Å, 2 B–Ru from 4.09 to 3.51 Å and 1 B–B from 3.81 to 3.27 Å. In all, 1 B and 1 Ru move by 0.9 Å.", "A learned potential (PET-OMat) gave DFT its first guesses, and found no other low minimum by pushing the atoms around this pair, leaving aside any in which it goes back. Also relaxed: B5–Ru (2.39 Å), 0.37 eV higher; B1–Ru (3.88 Å) from its first guess, 0.62 eV higher; B6–Ru (4.97 Å) from a pushed guess, 3.04 eV higher; B6–Ru (4.97 Å) from its first guess, 3.13 eV higher; B6–Ru (4.90 Å), 3.15 eV higher; B6–Ru (5.09 Å) from its first guess, 3.28 eV higher; B4–Ru (4.90 Å), 3.33 eV higher; B6–Ru (5.09 Å) from a pushed guess, 3.34 eV higher; B4–Ru (4.98 Å), 3.44 eV higher; B1–Ru (3.88 Å) from a pushed guess, 3.49 eV higher; B4–Ru (5.05 Å) from a pushed guess, 3.50 eV higher; B4–Ru (5.05 Å) from its first guess, 3.53 eV higher. Part of that comparison is only on the relaxation's coarser k-points. B1–Ru (2.35 Å), B6–Ru (2.38 Å), B4–Ru (2.41 Å), B5–Tb1 (2.62 Å), B5–Tb2 (2.80 Å), B1–Tb1 (2.63 Å), B3–Tb1 (2.64 Å), B2–Tb2 (2.79 Å), B6–Tb1 (2.63 Å), B4–Tb1 (2.61 Å), B3–Tb2 (2.74 Å), B6–Tb2 (2.73 Å), B2–Tb2 (2.81 Å), B1–Tb2 (2.77 Å) and B4–Tb2 (2.79 Å) don't count, since on relaxing one of the two atoms goes back to its own site. Further pairs were relaxed only with that potential, which puts Ru–Tb1 (2.86 Å), Ru–Tb1 (2.87 Å), B3–Ru (3.80 Å) and 22 more higher, though it can misrank them."]}, "run_times": {"this_property": ["The learned potential PET-OMat, relaxations of a supercell with an antisite pair, 2 runs (108 atoms): 2.0 min (25 defect positions) and 3.1 min (24 defect positions) on 16 vCPUs (AMD EPYC).", "Our DFT code, r²SCAN relaxation in a fixed cell, 30 runs (108 atoms, 16 k-points): from 81 s (7 steps) to 19 min (18 steps) on 16 vCPUs (Intel Xeon), summing to 2.0 h.", "Our DFT code, r²SCAN single point, 59 runs: from 53 s (36 atoms, 360 k-points) to 12 min (108 atoms, 120 k-points) on 16 vCPUs (Intel Xeon), summing to 3.1 h.", "Our DFT code, r²SCAN single point (36 atoms, 48 k-points): 33 s on 4 vCPUs (Intel Xeon).", "Together these used 83 vCPU-hours.", "Its runs, timed or not, include those on the perfect crystal."]}}